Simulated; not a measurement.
{"property": "capture of carriers at a defect's level", "host": "β-Si₃N₄", "formula": "Si3N4", "space_group": "P6_3/m", "defect": "a vacancy of Si next to an interstitial O", "symbol": "v_Si–O_i", "level": "(0/-1)", "method": "Every value is calculated by DFT, and not measured, in our plane-wave PAW DFT code. Each is under its method's name: the screened hybrid HSE06; DD-r²SCAN, which is r²SCAN with a share of 1/ε∞ = 0.248 of unscreened exact exchange; the middle-range hybrid HISS; or plain r²SCAN, whose gap is too narrow. The cell has 168 sites, on r²SCAN's lattice, with one mean-value k-point and smooth cutoffs centred on 510 eV (HSE06 and HISS) and 540 eV (DD-r²SCAN and r²SCAN). Each charge's start came from a search of many sites, shapes and spins in r²SCAN and HSE06, on an earlier build. HSE06 relaxed those starts. To find two states that a downhill path joins, one charge's structure is then given the other charge and relaxed. Each method relaxed both states at those spins, and followed each along the line through the minima, with closed shells kept unpolarised. Lower electronic states were searched for at both minima's structures, and not at the other points. The points take a looser SCF tolerance than the default, which moved a test's energy by under 0.2 meV. Where the carrier leaves its orbital on the defect, the difference of the two curves is extended as a straight line. Levels have Kumagai and Oba's correction (Phys. Rev. B 89, 195205), and count from that method's own band edges. The ions beyond the cell are added, as a second vibration that a point charge displaces, to the relaxation energies, Huang–Rhys factors, light, barriers and cross-sections. Cross-sections follow Alkauskas, Yan and Van de Walle (Phys. Rev. B 90, 075202), on each method's anharmonic curves. All take HSE06's electron–phonon coupling with the bands within 26 meV of the edge, uncorrected for the cell's charge, and a point charge's Sommerfeld factor at HSE06's harmonic mean mass. That analysis is by our own code. There is no spin–orbit coupling, dispersion term, vibrational entropy or narrowing of the gap by vibrations.", "lab_check": {"result": "This kind missed most of the marks that were set before it was compared with measurements. Only its levels passed. The figures are HSE06's, mostly for Si, Ge and GaN, and no gate oxide or silicon nitride was checked.", "levels": "Passed in HSE06 and DD-r²SCAN, and missed in the other two. 55 of 57 were found, and missed by 0.13 eV on average (10% of the gap), and by up to 0.67. DD-r²SCAN's missed by 0.13, HISS's by 0.18 and r²SCAN's by 0.28. Differences within a host missed by 0.14 eV, which is 90% of their mean size, though those over 0.2 eV had the right sign in 93% of pairs. The only three in oxides (Ga₂O₃ and ZnO) were all about 0.4 eV too shallow (34 to 71% of their depth). HSE06's gaps of GaN and AlN are 8% too narrow, and the other hybrids' 5 to 16% too wide. Oxides' gaps may be further off.", "relaxation_energies": "Missed. 20 were too large by 0.17 eV on average (53% of the measured mean), as an offset and not a factor, and the other hybrids' were larger still. In GaN about 0.07 eV of that comes from how the measured ones are defined. Changes within a host were good to 28%, and those over 0.1 eV had the right sign in 96% of pairs. Ten phonon energies were 37% too low, largely as they leave out the ions beyond the cell.", "light": "Missed. All 16 energies were too low, by 0.45 eV on average (17%; DD-r²SCAN's missed by 12% and HISS's by 11%) and by up to 1.3 in ZnO, though changes over 0.2 eV within a host all had the right sign. Ten widths in GaN were within 11% on average, but their order was unreliable.", "cross_sections": "Missed badly. 30 of 44 got a value. The 16 that release under three times their relaxation energy were off by a median factor of 10, and by up to 10⁵. The other 14 were off by a median factor of about 6,000, and by up to 10¹⁰ or more, nearly all too low, as were all 7 at attractive centres.", "barriers": "Missed. The cross-sections' own had a value for only 11, which missed by 0.02 eV on average, or as much as their size. Of the 16 classical barriers on the curves, 8 were under 0.1 eV, and the rest were 0.12 to 2.3 eV. So a high barrier or a small cross-section here doesn't show that the real capture is slow."}, "known_error": "A random sample, of 69 levels of 25 defects, was repeated in HSE06 in a cell about twice as large, at one k-point. In gaps over 2 eV the levels moved by 0.3% of the gap on average, the relaxation energies by 1.5% of their mean and the barriers by 5% of theirs. In narrower gaps those were 1.3%, 7% and 27%, the last mostly in a few cases. Cross-sections typically moved under twofold, but at worst by over 10⁵ (in Ge). By the later, fuller set of those repeats, about one in nine distances between the minima, and one in seven Huang–Rhys factors, moved by 10% or more. Searching 26 crossings in all coordinates changed their barriers by about 20% of their mean, and lowered 5 by over 0.1 eV. In a small cell, VASP's HSE06 repeated 172 sums of the two relaxation energies to 0.3% of their mean in the wider gaps, and to 0.5% in the narrower. In one more it ended in another electronic state, and was 55% higher. A barrier that rests on an extended curve is rough. Searching 61 defects again, with three times the random moves, found a lower state at 7 of their 183 stable charges (4%).", "definitions": "Q is the mass-weighted distance along the straight line from the higher charge's minimum (x = 0) to the lower's (x = 1). A charge's relaxation energy is its energy at the other's structure above its own minimum. Its phonon energy is from the cell's curvature along Q about that minimum, and its Huang–Rhys factor counts the phonons in its relaxation. A barrier on the curves is the least classical energy at which the two states meet, with the carrier at its band's edge. Tunnelling or a crossing off the line can make a real activation energy far lower, and a repulsive centre's field adds to it. Marcus's is (released − λ)²/4λ, for the mean relaxation energy λ, where the two are within twofold. A capture is inverted if it releases more than the final charge's relaxation energy. Light's energies are vertical ones, between the level and that band's edge. They're given where they lie in the gap and both charges keep the carrier on the defect, and don't show that it glows. A width is at half height, for a Gaussian. It takes one vibration along the line for all those in the cell, and so is narrower than they would give wherever soft and stiff ones both take part. A cross-section is for direct capture by many phonons alone, into one final structure, and is the coefficient over √(3kT/m), with the density-of-states mass. It leaves out capture through excited or hydrogen-like states, other vibrations, Auger capture and light, so a real one can be far larger. The carrier is taken to be in its band, though many oxides trap holes by themselves. A host's atom between the sites, with an empty site beside it, has sometimes just swung aside by about 1 Å, with its bonds whole. A small v is a vacancy.", "notes_with_values_in_HSE06_unless_they_name_another_method": ["Some of these results are doubtful; see the notes after them."], "band_gap_eV": {"HSE06": 5.77, "DD-r²SCAN": 6.95, "HISS": 6.62, "r²SCAN": 4.99}, "level_above_valence_band_eV": {"HSE06": 1.65, "DD-r²SCAN": 2.26, "HISS": 2.17, "r²SCAN": 1.12}, "distance_between_the_minima_u½Å": {"HSE06": 1.73, "DD-r²SCAN": 1.66, "HISS": 1.66, "r²SCAN": 1.79}, "longest_move_of_an_atom_Å": {"HSE06": 0.25, "DD-r²SCAN": 0.23, "HISS": 0.23, "r²SCAN": 0.31}, "part_of_each_relaxation_energy_from_ions_beyond_the_cell_eV": 0.21, "states": [{"charge": 0, "net_spin_μB": 2, "structure_in_HSE06": "One N lies between the sites, with 1 N at 1.49 Å and 2 Si at 1.73 to 1.77 Å. One O lies 0.82 Å from a 4-fold site of Si, with 1 N at 1.30 Å. A 3-fold site of N is empty, 1.06 Å from the N and 1.84 Å from the O. Those two atoms are 2.86 Å apart. Of the host's other atoms, these have drawn together: Si–N from 3.11 to 1.80 Å. Of the host's other atoms, these have drawn apart: Si–N from 1.73 to 2.60 Å.", "relaxation_energy_eV": {"HSE06": 0.9, "DD-r²SCAN": 0.99, "HISS": 1.05, "r²SCAN": 0.78}, "phonon_energy_meV": {"HSE06": 46, "DD-r²SCAN": 50, "HISS": 52, "r²SCAN": 42}, "Huang_Rhys_factor": {"HSE06": 17.0, "DD-r²SCAN": 17.0, "HISS": 18.0, "r²SCAN": 15.0}}, {"charge": -1, "net_spin_μB": 1, "structure_in_HSE06": "One N lies between the sites, with 1 N at 1.49 Å and 2 Si at 1.73 to 1.78 Å. One O lies between the sites, with 1 N at 1.30 Å. A 4-fold site of Si is empty, 2.76 Å from the N and 1.04 Å from the O. A 3-fold site of N is empty, 1.06 Å from the N and 1.79 Å from the O. The two empty sites are 1.73 Å apart. Those two atoms are 2.78 Å apart. Of the host's other atoms, these have drawn together: Si–N from 3.11 to 1.79 Å. Of the host's other atoms, these have drawn apart: Si–N from 1.73 to 2.61 Å.", "relaxation_energy_eV": {"HSE06": 0.95, "DD-r²SCAN": 1.03, "HISS": 1.08, "r²SCAN": 0.83}, "phonon_energy_meV": {"HSE06": 46, "DD-r²SCAN": 50, "HISS": 52, "r²SCAN": 41}, "Huang_Rhys_factor": {"HSE06": 18.0, "DD-r²SCAN": 18.0, "HISS": 18.0, "r²SCAN": 17.0}}], "electron_capture": {"reaction": "v_Si–O_i(0) + e⁻ → v_Si–O_i(-1)", "centre": "neutral", "energy_released_eV": {"HSE06": 4.12, "DD-r²SCAN": 4.69, "HISS": 4.46, "r²SCAN": 3.87}, "barrier_rests_on_an_extended_curve_in": "HSE06, DD-r²SCAN, HISS and r²SCAN", "barrier_on_the_curves_eV": {"HSE06": "over 2.5", "DD-r²SCAN": "over 2.5", "HISS": "over 2.5", "r²SCAN": "over 2.5"}, "Marcus's_barrier_eV": {"HSE06": "over 2.5", "DD-r²SCAN": "over 2.5", "HISS": "over 2.5", "r²SCAN": "over 2.5"}, "emitted_light_eV": {"HSE06": 3.16, "DD-r²SCAN": 3.66, "HISS": 3.38, "r²SCAN": 3.04}, "its_width_at_0_K_eV": {"HSE06": 0.58, "DD-r²SCAN": 0.61, "HISS": 0.63, "r²SCAN": 0.53}, "absorbed_light_that_frees_the_carrier_eV": {"HSE06": 5.01, "DD-r²SCAN": 5.68, "HISS": 5.51, "r²SCAN": 4.65}, "doubts_on_the_cross_section": "In HSE06 the capture releases over three times its relaxation energy, where one vibration gives far too little, and other routes usually take over.", "direct_multiphonon_cross_section_at_300_K_cm²": {"HSE06": "under 1e-24", "DD-r²SCAN": "under 1e-24", "HISS": "under 1e-24", "r²SCAN": "under 1e-24"}, "in_HSE06": {"coupling_eV_per_u½Å": 0.0095, "coupling_taken_at": "v_Si–O_i(-1)", "Sommerfeld_factor_at_300_K": 1.0}}, "hole_capture": {"reaction": "v_Si–O_i(-1) + h⁺ → v_Si–O_i(0)", "centre": "attractive", "energy_released_eV": {"HSE06": 1.65, "DD-r²SCAN": 2.26, "HISS": 2.17, "r²SCAN": 1.12}, "barrier_rests_on_an_extended_curve_in": "DD-r²SCAN, HISS and r²SCAN", "barrier_on_the_curves_eV": {"r²SCAN": 0.05}, "Marcus's_barrier_eV": {"HSE06": 0.14, "DD-r²SCAN": 0.39, "HISS": 0.29, "r²SCAN": 0.03}, "emitted_light_eV": {"HSE06": 0.75, "DD-r²SCAN": 1.27, "HISS": 1.12, "r²SCAN": 0.34}, "its_width_at_0_K_eV": {"HSE06": 0.54, "DD-r²SCAN": 0.58, "HISS": 0.61}, "absorbed_light_that_frees_the_carrier_eV": {"HSE06": 2.6, "DD-r²SCAN": 3.29, "HISS": 3.24, "r²SCAN": 1.95}, "doubts_on_the_cross_section": "An attractive centre often captures much faster through its hydrogen-like states.", "direct_multiphonon_cross_section_at_300_K_cm²": {"HSE06": 6.2e-16, "DD-r²SCAN": 5.1e-18, "HISS": 4.2e-17, "r²SCAN": 9.8e-15}, "its_range_among_the_hybrids_in_decades": 2.1, "in_HSE06": {"coupling_eV_per_u½Å": 0.012, "coupling_taken_at": "v_Si–O_i(0)", "Sommerfeld_factor_at_300_K": 21.0, "coefficient_at_300_K_cm³_per_s": 7.2e-09, "cross_section_cm²": {"150 K": 8.5e-16, "450 K": 6.4e-16}, "its_activation_energy_near_300_K_eV": 0.0}}, "agreement_between_methods": {"the_level_lies": {"in the gap's lower half": "HSE06, DD-r²SCAN, HISS and r²SCAN"}, "the_lower_barrier_on_the_curves_is": {"the hole's": "HSE06, DD-r²SCAN, HISS and r²SCAN"}, "the_electron's_capture_is": {"inverted": "HSE06, DD-r²SCAN, HISS and r²SCAN"}, "the_hole's_capture_is": {"inverted": "HSE06, DD-r²SCAN, HISS and r²SCAN"}, "range_of_λ_among_the_hybrids_as_percent_of_its_mean": 14}, "atoms_in_HSE06": {"orbital_that_takes_the_carrier": "By Löwdin's projections at x = 0.5 and one k-point, which can make like atoms differ, it has 59% on N4 (mostly p), 14% on O1 (mostly p) and 7% on N8 (mostly p), and 3% on the half of the atoms that is furthest from the defect.", "bonds_and_near_distances_that_change_most_Å_from_0_to_-1": ["N4–Si5 1.679 → 1.607", "N4–Si4 1.675 → 1.615", "Si4–N5 1.740 → 1.778", "Si4–N6 1.725 → 1.756", "Si5–N7 1.734 → 1.764", "Si3–N2 1.762 → 1.734"], "columns": "atom | place at x = 0, in Å from the defect's middle | move to x = 1, in Å | moments at x = 0 and 1, in μB | Bader charges likewise", "nearest_atoms": ["N1 | 0.73 -1.06 0.16 | 0.00 0.00 0.00 | 0.00 0.00 | -1.54 -1.54", "O1 | -0.83 1.28 -0.34 | 0.19 -0.01 -0.16 | 0.62 0.53 | -0.48 -0.51", "N2 | -1.29 1.86 -1.41 | 0.01 -0.02 -0.07 | 0.32 0.28 | -1.13 -1.18", "N3 | 1.52 -2.33 0.18 | 0.00 0.00 0.00 | 0.00 0.00 | -1.61 -1.61", "Si1 | -0.94 -1.49 0.17 | 0.00 0.03 0.00 | 0.00 0.00 | 3.17 3.16", "Si2 | 1.81 0.35 0.17 | -0.01 0.01 0.01 | 0.00 0.00 | 3.17 3.17", "N4 | -1.51 1.91 1.86 | 0.21 -0.05 -0.05 | 0.65 0.03 | -1.73 -2.29", "Si3 | -1.28 0.79 -2.81 | -0.02 -0.01 -0.03 | 0.03 0.03 | 3.18 3.19", "Si4 | -1.49 3.57 1.64 | 0.01 -0.11 0.03 | 0.04 0.00 | 3.20 3.19", "N5 | -2.32 4.00 0.17 | 0.00 -0.04 0.01 | 0.00 0.01 | -2.39 -2.38", "Si5 | -1.31 0.82 3.12 | 0.02 0.05 -0.04 | 0.06 0.00 | 3.20 3.19", "N6 | 0.12 4.18 1.60 | -0.01 0.01 0.01 | 0.00 0.00 | -2.39 -2.39", "N7 | -2.67 -0.25 3.12 | 0.01 0.02 -0.01 | 0.00 0.00 | -2.39 -2.40", "N8 | -2.32 4.02 3.10 | 0.00 0.03 0.01 | 0.07 0.00 | -2.35 -2.40"]}, "curves_in_HSE06": {"columns": "x | Q in u½Å | the cell's energy in eV above its own minimum, of v_Si–O_i(0) | of v_Si–O_i(-1). Brackets mark a point that the curve leaves out, as one charge's electrons are changing their state there or before it, and a dash one that wasn't obtained.", "points": ["-1.82 | -3.13 | 2.594 | –", "-1.34 | -2.31 | 1.400 | –", "-0.88 | -1.52 | 0.605 | (2.459)", "-0.44 | -0.76 | 0.147 | 1.518", "0.00 | 0.00 | 0.000 | 0.746", "0.25 | 0.43 | 0.046 | 0.420", "0.50 | 0.86 | 0.181 | 0.187", "0.75 | 1.29 | 0.399 | 0.047", "1.00 | 1.73 | 0.691 | 0.000", "1.43 | 2.47 | 1.334 | 0.139", "1.90 | 3.28 | (1.989) | 0.597", "2.38 | 4.12 | – | 1.397", "2.89 | 5.00 | – | 2.598"]}, "host_crystal": {"primitive_cell_Å": ["0.0000 0.0000 -2.9061", "3.8027 -6.5865 0.0000", "-7.6055 0.0000 0.0000"], "supercell_matrix": [[0, 2, 1], [0, 1, -1], [-4, -1, 0]], "nearest_image_Å": 13.2, "means_over_directions_in_r²SCAN": {"optical_permittivity": 4.02, "static_permittivity": 7.75, "mean_longitudinal_optical_phonon_meV": 130}, "masses_of_one_band_and_valley_in_HSE06": {"electron": {"density_of_states": 0.71, "harmonic_mean": 0.47}, "hole": {"density_of_states": 1.0, "harmonic_mean": 0.96}}}, "notes_on_the_results": {"notes_with_values_in_HSE06_unless_they_name_another_method": ["The search for starts, in HSE06 or r²SCAN, met a state well under its own lowest v_Si–O_i(0), at this charge or another, in which the host had rearranged further or another defect had formed. That state wasn't taken as a start.", "This v_Si–O_i(-1) lies 0.23 eV above the lowest that was found at that charge, and so is metastable. The level between the two charges' lowest states is at 1.42 eV from the valence band's edge.", "The search for starts, in HSE06 or r²SCAN, met a state well under its own lowest v_Si–O_i(-1), at this charge or another, in which the host had rearranged further or another defect had formed. That state wasn't taken as a start."]}, "run_times": ["HSE06 relaxation and search for lower electronic states in our DFT code, 4 runs (168 atoms): 23 to 39 s each on one H100.", "HSE06 in our DFT code: both charges' relaxations, the points of both curves, and the searches for lower electronic states (168 atoms): 157 s on one H100.", "HSE06 relaxation of the perfect supercell, and band edges in the primitive cell, in our DFT code (168 atoms): 12 s on one H200.", "HSE06 electron–phonon couplings with the band edges in our DFT code (168 atoms): 161 s on one H100.", "DD-r²SCAN in our DFT code: both charges' relaxations, the points of both curves, and the searches for lower electronic states (168 atoms): 218 s on one H100.", "DD-r²SCAN relaxation of the perfect supercell, and band edges in the primitive cell, in our DFT code (168 atoms): 16 s on one H200.", "HISS in our DFT code: both charges' relaxations, the points of both curves, and the searches for lower electronic states (168 atoms): 231 s on one H100.", "HISS relaxation of the perfect supercell, and band edges in the primitive cell, in our DFT code (168 atoms): 27 s on one H200.", "r²SCAN in our DFT code: both charges' relaxations, the points of both curves, and the searches for lower electronic states (168 atoms): 809 s on 32 vCPUs (Intel Xeon 6975P-C).", "r²SCAN relaxation of the perfect supercell, and band edges in the primitive cell, in our DFT code (168 atoms): 9 s on 32 vCPUs (AMD EPYC)."]}